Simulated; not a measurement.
{"formula": "AgFeV2O7", "space_group": "P-1", "property": "electric field gradients and quadrupole couplings", "method": {"name": "r²SCAN+U (U = 2.5 eV on Fe and 1 eV on V)", "program": "dft", "known_error": "In our tests on 74 crystals, none a known magnet or with a U, 83 quadrupole couplings lay typically 10% from the measured ones, but small ones can be far off, and in four salts with nearly degenerate d orbitals Fe's Mössbauer splittings were mostly 1.6 to 3 times too large."}, "notes": ["The gradients are for atoms at rest. Vzz is the tensor's principal value of largest size. A coupling is the size of eQVzz/h, for the isotope's tabulated quadrupole moment Q (Stone, IAEA, INDC(NDS)-0833, 2021). A site's number counts its element's sites in the structure's order.", "The gradients are those of the magnetic state, whose order, uneven filling of the orbitals or slight distortion can give a site a gradient or an asymmetry that the structure's symmetry forbids. Where it makes a site's atoms differ, the largest is given. An NQR line leaves out the hyperfine field of that order, which would split it.", "The remaining notes are on the crystal's structure and ground state.", "In our tests on oxides, the gap in r²SCAN with a U missed measured ones by 0.5 eV on average, and was about as often too wide as too narrow.", "r²SCAN+U can choose the wrong magnetic order, or give one to a crystal that really has none."], "caution": "Some of these results are doubtful; see the notes after them.", "structure": {"cell": {"a": 5.618, "b": 7.456, "c": 7.65, "alpha": 64.89, "beta": 89.56, "gamma": 78.85}, "sites": [["Ag", "2i", 0.1682, 0.3363, 0.4601], ["Fe", "2i", 0.1756, 0.3182, 0.9756], ["V", "2i", 0.2975, 0.7817, 0.2467], ["V", "2i", 0.3052, 0.7766, 0.7127], ["O", "2i", 0.0801, 0.6543, 0.2269], ["O", "2i", 0.1018, 0.6349, 0.8605], ["O", "2i", 0.2089, 0.0156, 0.6608], ["O", "2i", 0.2238, 0.0241, 0.0901], ["O", "2i", 0.321, 0.7514, 0.4895], ["O", "2i", 0.4114, 0.3014, 0.1749], ["O", "2i", 0.4287, 0.3289, 0.7939]], "relaxed_in": "r²SCAN+U (U = 2.5 eV on Fe and 1 eV on V)", "starting_structure": "a measured one from the Crystallography Open Database"}, "values": {"sites": {"Ag": {"Vzz_1e21_V_per_m2": -11.0, "asymmetry": 0.37}, "Fe": {"Vzz_1e21_V_per_m2": 0.62, "asymmetry": 0.57}, "V1": {"Vzz_1e21_V_per_m2": 2.35, "asymmetry": 0.89, "Vzz_axis": "along c (towards a neighbouring O)", "isotope": "51V", "quadrupole_coupling_size_MHz": 2.95, "highest_NQR_line_MHz": 0.578}, "V2": {"Vzz_1e21_V_per_m2": 2.63, "asymmetry": 0.78, "Vzz_axis": "towards a neighbouring O", "isotope": "51V", "quadrupole_coupling_size_MHz": 3.31, "highest_NQR_line_MHz": 0.662}, "O1": {"Vzz_1e21_V_per_m2": -4.32, "asymmetry": 0.04, "isotope": "17O", "quadrupole_coupling_size_MHz": 2.68, "highest_NQR_line_MHz": 0.803}, "O2": {"Vzz_1e21_V_per_m2": -2.99, "asymmetry": 0.83, "isotope": "17O", "quadrupole_coupling_size_MHz": 1.85, "highest_NQR_line_MHz": 0.503}, "O3": {"Vzz_1e21_V_per_m2": 3.05, "asymmetry": 0.79, "isotope": "17O", "quadrupole_coupling_size_MHz": 1.89, "highest_NQR_line_MHz": 0.516}, "O4": {"Vzz_1e21_V_per_m2": 3.68, "asymmetry": 0.45, "isotope": "17O", "quadrupole_coupling_size_MHz": 2.28, "highest_NQR_line_MHz": 0.659}, "O5": {"Vzz_1e21_V_per_m2": 4.63, "asymmetry": 0.61, "isotope": "17O", "quadrupole_coupling_size_MHz": 2.87, "highest_NQR_line_MHz": 0.81}, "O6": {"Vzz_1e21_V_per_m2": -4.46, "asymmetry": 0.55, "isotope": "17O", "quadrupole_coupling_size_MHz": 2.76, "highest_NQR_line_MHz": 0.787}, "O7": {"Vzz_1e21_V_per_m2": 3.54, "asymmetry": 0.83, "isotope": "17O", "quadrupole_coupling_size_MHz": 2.19, "highest_NQR_line_MHz": 0.596}}}, "ground_state": {"method": "r²SCAN+U", "program": "dft", "energy_above_hull_meV_per_atom": 0, "magnetic_order": "antiferromagnetic"}, "notes_on_the_results": {"notes": ["By Löwdin's projections, V1's d orbitals hold 3.23 electrons, and dxy + dx²−y² − (dxz + dyz)/2 − dz² is +0.12, with z along the axis of Vzz; V2's d orbitals hold 3.24 electrons, and dxy + dx²−y² − (dxz + dyz)/2 − dz² is +0.14, with z along the axis of Vzz. These counts move charge from anions to cations, so they compare only between sites with like neighbours, and to about 0.03 electron. A positive imbalance makes Vzz more positive, but uneven p orbitals, which aren't counted, often outweigh it.", "Where the asymmetry is near 1, Vzz's sign and axis say little."]}, "run_times": {"this_property": ["r²SCAN+U single point with electric field gradients (44 atoms, 70 k-points, spin-polarised): 79 s on 16 vCPUs (AMD EPYC).", "r²SCAN+U single point (44 atoms, 70 k-points, spin-polarised): 88 s on 16 vCPUs (AMD EPYC).", "Together these used 45 vCPU-minutes."]}}